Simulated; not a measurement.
{"subject": "Diffusion of one Al adatom on Pt(111) under 1.5% of biaxial tension", "series": ["Adatoms on Pt(111) under 1.5% of biaxial tension, in which the adatom changes", "Al adatoms on Pt(111), under strain, in which the biaxial strain changes"], "substrate": "The cell has Pt₆₄ and one adatom, in 11.25 × 11.25 Å at 60°, and is 22.3 Å high. It was cut from the fcc crystal (a = 3.918 Å in PBEsol), with close-packed rows along x, and its lowest 32 atoms are held. The clean slab was relaxed in each semilocal method, also from one random shake, which found nothing lower by over 0.02 eV. No other reconstruction was tried, whatever the real face does.", "method": {"PBEsol": "Plane-wave PAW in the DFT code, with a cutoff of 420 eV (the middle of a smooth one), 3 × 3 k-points centred on Γ, Gaussian smearing of 0.15 eV extrapolated to zero, and a dipole correction. Sites and saddles were run without spin, unless a test of each found a lower magnetic state. Each site and saddle is converged to 0.03 eV/Å on DFT's own forces, and each saddle's DFT curvature along its path is negative or nearly zero, unless a doubt says otherwise. Forces had an SCF tolerance of 1e-6 eV an atom, which is looser than the default. Each energy had the default, and the program's search for lower electronic states. In a magnetic slab that search keeps the order of the slab's moments.", "r²SCAN+rVV10": "Converged in the same way at its own lattice constant (+0.2%), with a cutoff of 570 eV. Its points began at PBEsol's, and it had no search of its own for other sites or paths.", "RPBE": "Converged in the same way at its own lattice constant (+1.9%), with a cutoff of 420 eV. Its points began at PBEsol's, and it had no search of its own for other sites or paths.", "search": "The learned potential PET-MAD-S v1.6.0 and then PET-OMAD-S v1.0.0, corrected to this case's 10 PBEsol points, proposed the structures. From 6 unlike places it found 2 sites and traced 2 paths between sites, and 4 exchanges with one surface atom, of which DFT followed the lowest if it came within about 0.6 eV of the hops. Every energy here is DFT's, but which sites a saddle joins, and the stability of each point in other directions, rest on that corrected potential. An exchange that DFT didn't follow can still end far below the adatom's lowest site.", "left_out": "The energies have no zero-point or thermal part, and no spin–orbit coupling. The cell is neutral, and the surface has no defects but those named."}, "known_errors": ["No measurement on a strained, capped, alloyed or partly covered metal was compared. Against 87 measured barriers on flat faces, mostly of metals, r²SCAN+rVV10's median error is 26% (0.08 eV), more often too high than too low, which misses our mark of 20%. Between cases that share an adatom or a substrate and differ by over 0.1 eV, it has the right order in 169 of 186 pairs, with a mean error of 47% of the mean difference. The measurements have errors too, and those of different laboratories sometimes differ severalfold. On the 67 that all three have, the median errors are 25% in r²SCAN+rVV10, 26% in PBEsol and 19% in RPBE.", "Against 26 measured adsorption energies of metal atoms, nearly all on metals, r²SCAN+rVV10's median error is 26% (0.53 eV; always guessing the measured median gives 15%), and it binds too strongly in 21. That misses our mark of 10%.", "A harder search from other starts, begun on another potential, was made for 24 random cases of this sort. It changed none of 31 barriers by over 0.03 eV, and 2 more had a value in only one of the searches. Rearranged structures are only met by chance, and it met one over 0.1 eV below the usual search's lowest in 1 of those cases. In one its lowest site was 1.6 eV (20%) higher.", "In 15 random cases on flat metals, two more layers with a finer k-mesh and more vacuum changed barriers by a mean of 0.01 eV (2% of their mean size) and at most 0.03 eV, and adsorption energies by a mean of 0.04 eV (1% or less of their mean size) and at most 0.14 eV. In 1 case the larger cell gave no barrier. In one more the two cells' lowest sites were unlike structures, 2.8 eV apart.", "In 11 random cases on flat metals, a wider cell changed barriers by a mean of 0.01 eV (3% of their mean size) and at most 0.07 eV, and adsorption energies by a mean of 0.04 eV (1% of their mean size) and at most 0.11 eV. In one more the two cells' lowest sites were unlike structures, 1.1 eV apart."], "meanings": "An adsorption energy is from the clean slab and the free atom, and is negative where the atom binds. A barrier for hopping is the highest saddle on the lowest route that was found from the adatom's lowest site to a copy of it, less that site's energy. A structure counts as rearranged, and not as a site, if an atom of the slab has left its place, or if the adatom lies over 2 Å below where it would touch the slab from above (by covalent radii).", "doubts": ["Some of these results are doubtful; see the notes after them."], "energies_eV": {"barrier for hopping, in the easiest direction": {"PBEsol": 0.257, "r²SCAN+rVV10": 0.268, "RPBE": 0.231}, "adsorption energy": {"PBEsol": -5.267, "r²SCAN+rVV10": -5.362, "RPBE": -4.514}}, "agreement_between_methods": ["The barrier for hopping spans 0.037 eV among these 3 methods, or 15% of their mean size.", "The adsorption energy spans 0.848 eV among these 3 methods, or 17% of their mean size.", "They agree on the sign of each energy that more than one of them gives."], "rates_per_second": {"about": "At 25, 100, 250 and 400 °C, for crossing one copy of that saddle from the site that its barrier counts from, by transition-state theory with no tunnelling or recrossing. Every method takes PBEsol's prefactors, which treat the adatom alone, on a held slab, as a quantum harmonic oscillator. The prefactors haven't been checked against measurements, and an error of 0.1 eV in a barrier changes a rate 49-fold at 25 °C and 5.6-fold at 400 °C.", "hopping, in the easiest direction": {"prefactor": "4.9e12, 4.9e12, 4.9e12, 4.9e12 (from vibrations of 6.5, 6.5 and 9.4 THz at the site, and 8.7 and 9.4 THz across the saddle)", "PBEsol": "2.2e8, 1.7e9, 1.6e10, 5.8e10", "r²SCAN+rVV10": "1.4e8, 1.2e9, 1.3e10, 4.8e10", "RPBE": "6.1e8, 3.7e9, 2.9e10, 9.1e10", "fastest_over_slowest": "4.2, 3.2, 2.3, 1.9"}}, "routes_in_PBEsol": {"barrier for hopping, in the easiest direction": "Routes of this height span the whole plane. On the corrected potential one of them has 2 moves, of 1.6 and 1.6 Å, and advances by (-1.4, 2.4) Å."}, "sites_and_saddles_in_PBEsol": {"lowest site": {"place": "an hcp hollow (above an atom of the second layer)", "nearest_neighbours_A": "3 Pt at 2.39", "height_over_the_clean_slab's_outermost_atom_A": 1.69, "most_displaced_atom_of_the_slab": "Pt, by 0.13 Å", "adatom's_Bader_charge_e": 1.49, "adatom's_Hirshfeld_moment_muB": 0.0, "change_in_the_work_function_eV": -0.55, "atoms_around_the_adatom_A": "Al 0.00 0.00 0.00; Pt -1.51 0.87 -1.64; Pt 1.51 0.87 -1.64; Pt 0.00 -1.74 -1.64; Pt 0.00 3.27 -1.69; Pt -2.83 -1.64 -1.69; Pt 2.83 -1.64 -1.69; Pt 0.00 0.00 -3.87"}, "saddle of the hop": {"energy_over_the_lowest_site_eV": 0.257, "place": "a bridge", "nearest_neighbours_A": "2 Pt at 2.33, 1 Pt at 2.79", "height_over_the_clean_slab's_outermost_atom_A": 1.71, "most_displaced_atom_of_the_slab": "Pt, by 0.21 Å", "adatom's_Bader_charge_e": 1.42, "adatom's_Hirshfeld_moment_muB": 0.0, "change_in_the_work_function_eV": -0.54, "adatom's_rough_share_of_the_motion_along_the_path": 0.89, "atoms_around_the_adatom_A": "Al 0.00 0.00 0.00; Pt 1.61 -0.05 -1.69; Pt -1.61 -0.05 -1.69; Pt 0.00 2.29 -1.59; Pt 0.00 -2.44 -1.63; Pt 0.00 -0.87 -3.90; Pt 2.86 2.40 -1.70; Pt -2.86 2.40 -1.70; Pt 2.85 -2.53 -1.71; Pt -2.85 -2.53 -1.71"}, "other site 1": {"energy_over_the_lowest_site_eV": 0.087, "place": "an fcc hollow (above no atom of the second layer)", "nearest_neighbours_A": "3 Pt at 2.40", "height_over_the_clean_slab's_outermost_atom_A": 1.77, "most_displaced_atom_of_the_slab": "Pt, by 0.11 Å", "adatom's_Bader_charge_e": 1.46, "adatom's_Hirshfeld_moment_muB": 0.0, "change_in_the_work_function_eV": -0.56, "atoms_around_the_adatom_A": "Al 0.00 0.00 0.00; Pt 1.47 -0.85 -1.69; Pt -1.48 -0.85 -1.69; Pt 0.00 1.70 -1.69; Pt 0.00 -3.28 -1.77; Pt -2.84 1.64 -1.77; Pt 2.84 1.64 -1.77"}}, "clean_surface": {"work_function_eV": {"PBEsol": 5.78, "r²SCAN+rVV10": 5.76, "RPBE": 5.51}, "top_layer's_d_band_centre_from_the_Fermi_level_eV": {"PBEsol": {"Pt": -2.26}}, "largest_Hirshfeld_moment_of_an_atom_muB": {"PBEsol": 0.0, "r²SCAN+rVV10": 0.37, "RPBE": 0.0}}, "free_atom": {"moment_muB": {"PBEsol": 1.0, "r²SCAN+rVV10": 1.0, "RPBE": 1.0}}, "notes_on_the_results": {"doubts": ["For the other site 1 and clean slab, the program warned in RPBE that it couldn't rule out a lower magnetic state.", "The clean slab is magnetic in r²SCAN+rVV10 (up to 0.37 μB on an atom), but not in PBEsol and RPBE. That magnetism may be an error of the functional, which its values then carry."]}, "run_times": ["r²SCAN+rVV10 relaxation of a bulk metal in the DFT code (1 atoms): 10 s on 8 vCPUs (AMD EPYC).", "r²SCAN+rVV10 relaxation of a clean slab (64 atoms): 1,357 s on 16 vCPUs (AMD EPYC).", "PBEsol relaxation of a bulk metal in the DFT code (1 atoms): 7 s on 8 vCPUs (AMD EPYC).", "PBEsol relaxation of a clean slab, 2 runs (64 atoms): 146 to 614 s each on 16 vCPUs (Intel Xeon).", "search for sites and paths on the learned potential PET-MAD-S v1.6.0 (65 atoms): 155 s on 8 vCPUs (Intel Xeon).", "PBEsol single points that steer the search in the DFT code (65 atoms): 15 s on one H100.", "search for sites and paths on the learned potential PET-OMAD-S v1.0.0, corrected to the DFT points so far, 2 runs (65 atoms): 71 to 100 s each on 8 vCPUs (AMD EPYC, Intel Xeon).", "PBEsol points that settle a minimum, and its search for lower states, in the DFT code, 2 runs (65 atoms): 25 to 36 s each on one H100.", "PBEsol points that settle a saddle, and its search for lower states, in the DFT code (65 atoms): 29 s on one H100.", "PBEsol single point of a clean slab, with the search for lower states, in the DFT code (64 atoms): 325 s on 16 vCPUs (Intel Xeon).", "PBEsol states of a free atom in the DFT code (1 atoms): 65 s on 8 vCPUs (AMD EPYC).", "PBEsol single points for the adatom's vibrations in the DFT code, 2 runs (65 atoms): 19 to 27 s each on one H100.", "r²SCAN+rVV10 single point of a clean slab, with the search for lower states, in the DFT code (64 atoms): 622 s on 16 vCPUs (Intel Xeon).", "r²SCAN+rVV10 states of a free atom in the DFT code (1 atoms): 332 s on 8 vCPUs (AMD EPYC).", "r²SCAN+rVV10 points that settle a minimum, and its search for lower states, in the DFT code, 2 runs (65 atoms): 36 to 38 s each on one H100.", "r²SCAN+rVV10 points that settle a saddle, and its search for lower states, in the DFT code (65 atoms): 45 s on one H100.", "RPBE relaxation of a bulk metal in the DFT code (1 atoms): 8 s on 8 vCPUs (AMD EPYC).", "RPBE relaxation of a clean slab, 2 runs (64 atoms): 55 to 2,091 s each on 16 vCPUs (AMD EPYC, Intel Xeon).", "RPBE single point of a clean slab, with the search for lower states, in the DFT code (64 atoms): 738 s on 16 vCPUs (AMD EPYC).", "RPBE states of a free atom in the DFT code (1 atoms): 41 s on 8 vCPUs (AMD EPYC).", "RPBE points that settle a minimum, and its search for lower states, in the DFT code, 2 runs (65 atoms): 42 to 44 s each on one H100.", "RPBE points that settle a saddle, and its search for lower states, in the DFT code (65 atoms): 42 s on one H100."]}